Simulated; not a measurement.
{"formula": "TaB", "space_group": "Cmcm", "property": "surface energy and work function", "of": {"face": "(0 1 0)", "termination": "Ta, with B at 0.74 Å beneath it as cut"}, "method": {"name": "r²SCAN on a slab", "program": "dft", "known_error": "In our r²SCAN tests, work functions were 0.2 eV too low on average and up to 0.7 (37 faces of 16 crystals), and five elements' mean surface energies within 21% of measurement; compounds' are untested."}, "notes": ["The surface stress is rough: in our test on one face of a metal, it went from 0.8 to 1.9 N/m with the mesh and the thickness.", "The cut breaks 38.7 Ta–Ta (2.91 Å) and 19.3 Ta–B (2.56 Å) bonds per nm², for the two new faces together.", "The slab is bare and stoichiometric. A learned potential (PET-OMat) chose its cut and starting positions, from which r²SCAN relaxed it. A reconstruction may have been missed, and no other thickness was tried.", "The values leave out spin–orbit coupling."], "structure": {"cell": {"a": 3.279, "b": 8.683, "c": 3.155}, "sites": [["Ta", "4c", 0, 0.1455, 0.25], ["B", "4c", 0, 0.44, 0.25]], "relaxed_in": "r²SCAN", "starting_structure": "a measured one from the Crystallography Open Database", "slab": {"atoms": 16, "thickness_A": 17.4, "surface_cell": {"a": 3.16, "b": 3.28, "gamma": 90.0}}}, "values": {"surface_energy_J_per_m2": 4.1, "work_function_eV": 4.23, "tensile_surface_stress_averaged_over_directions_N_per_m": 6.6, "outer_atoms_move_out_from_slab_middle_A": {"Ta": -0.01}}, "measured": ["Measured on TaB (Cmcm): work function 2.9 eV.", "Measured on TaB (Cmcm): work function 2.89 eV."], "ground_state": {"method": "r²SCAN", "program": "dft", "energy_above_hull_meV_per_atom": 0, "magnetic_order": "none"}, "notes_on_the_results": {"notes": ["Another cut of this face gives 3.39 J/m²."]}, "run_times": {"this_property": ["The learned potential PET-OMat, first guess at the structure, which DFT may not use (4 atoms): 11 s on 4 vCPUs (AMD EPYC).", "The learned potential PET-OMat, screening and relaxations of candidate slabs, 4 runs (at most 112 atoms): from 20 s (1 face) to 87 s (12 faces) on 16 vCPUs, summing to 2.7 min.", "r²SCAN relaxation in a fixed cell, 4 runs (cell with vacuum): from 17 s (16 atoms, 132 k-points, 4 steps) to 46 s (20 atoms, 96 k-points, 5 steps) on 16 vCPUs (AMD EPYC), summing to 1.9 min.", "r²SCAN single point, 4 runs (cell with vacuum): from 7 s (16 atoms, 306 k-points) to 16 s (20 atoms, 216 k-points) on 16 vCPUs (AMD EPYC), summing to 41 s.", "r²SCAN single point, 3 runs (4 atoms): from 11 s (6,069 k-points) to 20 s (4,752 k-points) on 4 vCPUs (AMD EPYC), summing to 44 s.", "Together these used 89 vCPU-minutes.", "These runs were for 4 cuts of its faces together."]}}